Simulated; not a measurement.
{"formula": "V3O7", "space_group": "C2/c", "property": "surface energy and band edges", "of": {"face": "(1 0 1)", "terminations": ["half a plane of O, with V at 1.65 Å, O at 1.81 Å, half a plane of O at 2.45 Å and O at 2.71 Å beneath it as cut", "half a plane of O, with VO at 0.12 Å, 2 O at 1.37 Å, V at 1.59 Å, 2 O at 1.91 Å, V at 2.23 Å, half a plane of O at 2.48 Å and V at 3.04 Å beneath it as cut"]}, "method": {"name": "r²SCAN+U (U = 1 eV on V) on a slab", "program": "dft"}, "notes": ["Those differ slightly, which adds to the error of any difference between the runs, and can by itself fail a check.", "The cut isn't flat, but goes round some atoms.", "The cut breaks 7.3 V–O (1.98 to 2.02 Å) bonds per nm², for the two new faces together.", "The slab's two sides differ, so its energy and stress are their means, and any pair of numbers is in the order of the terminations.", "In the slab, the orbitals that have a U started from the crystal's own filling. The free atoms were slightly shaken. The outer ions' other fillings weren't searched, and one may lie lower.", "The slab is bare and stoichiometric. A learned potential (PET-OMat) chose its cut and starting positions, from which r²SCAN+U relaxed it, with its middle held.", "The remaining notes are on the crystal's structure and ground state.", "r²SCAN+U can choose the wrong magnetic order, or give one to a crystal that really has none.", "A U can give moments to a compound with one d electron that really has none, as it does the metal SrVO₃, and VO₂, whose ions really pair."], "caution": "Some of these results are doubtful; see the notes after them.", "structure": {"cell": {"a": 22.075, "b": 3.654, "c": 18.294, "beta": 95.71}, "sites": [["V", "4e", 0, 0.1915, 0.25], ["V", "8f", 0.0315, 0.2514, 0.4445], ["V", "8f", 0.1614, 0.2544, 0.2542], ["V", "8f", 0.1702, 0.2454, 0.6241], ["V", "8f", 0.195, 0.186, 0.4404], ["O", "4e", 0, 0.7455, 0.25], ["O", "8f", 0.0026, 0.2481, 0.1405], ["O", "8f", 0.0238, 0.2501, 0.9744], ["O", "8f", 0.0891, 0.251, 0.2668], ["O", "8f", 0.1019, 0.2442, 0.5906], ["O", "8f", 0.1058, 0.2461, 0.4362], ["O", "8f", 0.1722, 0.2467, 0.7311], ["O", "8f", 0.183, 0.2536, 0.1529], ["O", "8f", 0.1929, 0.2603, 0.9396], ["O", "8f", 0.204, 0.2517, 0.3349], ["O", "8f", 0.2137, 0.2528, 0.5483]], "relaxed_in": "r²SCAN+U (U = 1 eV on V)", "starting_structure": "a calculated one from the Materials Project", "slab": {"atoms": 120, "thickness_A": 13.4, "surface_cell": {"a": 3.65, "b": 30.04, "gamma": 90.0}}}, "values": {"mean_surface_energy_J_per_m2": null, "ionisation_energy_eV": null, "electron_affinity_eV": null}, "ground_state": {"method": "r²SCAN+U", "program": "dft", "energy_above_hull_meV_per_atom": 1, "magnetic_order": "ferromagnetic", "kind_of_order_is_decided_in_this_method": false}, "notes_on_the_results": {"notes": ["The slab, or the cell that it's set against, may not have kept the crystal's state of spins and orbitals, since the slab has under a quarter of that cell's gap. So its figures are unreliable, and none is given as a value.", "The remaining notes are on the crystal's structure and ground state.", "The magnetic order is undecided, since the lowest states are too close to rank with confidence.", "The gap depends on the order: in r²SCAN+U and on the same k-points, another state, with opposed spins and no net moment, has a gap that is 0.07 eV wider."], "on_the_method": {"known_error": "None applies, since it gives no value."}}, "run_times": {"this_property": ["The learned potential PET-OMat, first guess at the structure, which DFT may not use (60 atoms): 16 s on 4 vCPUs (Intel Xeon).", "The learned potential PET-OMat, screening and relaxations of candidate slabs, 5 runs: from 11 s (at most 96 atoms) to 35 min (at most 200 atoms, 12 faces) on 16 vCPUs (AMD EPYC), summing to 53 min.", "r²SCAN+U relaxation in a fixed cell, 9 runs (spin-polarised): from 3.0 min (60 atoms, 14 k-points, cell with vacuum, 7 steps) to 25 min (120 atoms, 7 k-points, cell with vacuum, 21 steps) on 16 vCPUs (AMD EPYC), summing to 95 min.", "r²SCAN+U relaxation in a fixed cell (120 atoms, 20 k-points, spin-polarised, cell with vacuum, 6 steps): 11 min on 32 vCPUs (AMD EPYC).", "r²SCAN+U single point, 12 runs (spin-polarised): from 33 s (60 atoms, 5 k-points, cell with vacuum) to 7.9 min (120 atoms, 24 k-points, cell with vacuum) on 16 vCPUs (AMD EPYC), summing to 37 min.", "r²SCAN+U single point, 3 runs (spin-polarised, cell with vacuum): from 5.9 min (120 atoms, 30 k-points) to 50 min (180 atoms, 30 k-points) on 32 vCPUs, summing to 65 min.", "r²SCAN+U single point with band energies, 4 runs (spin-polarised): from 22 s (60 atoms, 12 k-points, bands at 1 k-point) to 12 min (120 atoms, 24 k-points, bands at 26 k-points, cell with vacuum) on 16 vCPUs (AMD EPYC), summing to 20 min.", "HSE06 single point with band energies (60 atoms, 12 k-points, bands at 1 k-point, spin-polarised): 2.1 min on 32 vCPUs (AMD EPYC).", "HSE06 single point (60 atoms, 5 k-points, spin-polarised, cell with vacuum): 57 min on 16 vCPUs (AMD EPYC).", "r²SCAN+U single point, 2 runs (120 atoms, spin-polarised, cell with vacuum): 1.8 h (24 k-points) and 10 h (75 k-points) on 32 vCPUs.", "HSE06 single point, unfinished (60 atoms, 10 k-points, spin-polarised, cell with vacuum): 20 h on 16 vCPUs (AMD EPYC).", "Together these used 820 vCPU-hours.", "These runs were for 5 cuts of its faces together."]}}